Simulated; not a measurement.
{"formula": "RhIr2Zn", "space_group": "C2/m", "property": "orbital make-up of the electronic states", "method": {"name": "r²SCAN, with Löwdin's projections of the states", "program": "our DFT code", "known_error": "In our tests on 61 crystals, our DFT code and VASP agreed within 0.05 eV on a centre and 1 point on a share nine times in ten, but another choice of orbitals often changes a share by 10 to 60% of itself, and typically moves a centre by 0.1 eV, or by 0.3 for an early metal's d and 0.7 for a metal's p."}, "notes": ["Our DFT code projects the states on free atoms' orbitals, made orthogonal by Löwdin's method, and our own script averages over energy, so counts and shares are approximate.", "A shell's centre is the mean energy of the middle 80% of its filled states, over all its element's atoms, and its marks are the means around their 10% and 90% points. Its count includes its share of the bonds, so a formally empty shell has one too.", "In our tests against measurement (in arXiv:1505.05245 and arXiv:2007.11150), r²SCAN put the d states of Zn and Cd 1.6 to 3.2 eV too high.", "Energies are from the Fermi level, and states are counted down to −12 eV, or −17 for Zn 3d. A shell may have gaps between its marks, so its centre is a mean and needn't be a level. Weight in a distant band can pull a mark far out, and the centre too.", "Densities of states are of both spins, and are converged to about 5%, except beside narrow peaks and in dips. Those at the Fermi level are averaged over about 0.1 eV, so beside a steep edge they take in its tail.", "The rest of the states lies in shells that aren't named, such as most elements' outer s, or in no orbital, as between the atoms. Most metals' empty p shells aren't projected on, so their neighbours' counts and shares take in part of that weight.", "These states are calculated without spin–orbit coupling, which would split Ir 5d."], "values": {"filled_shells": {"Rh 4d": {"electrons_per_atom": 8.3, "centre_eV": -2.96, "lower_mark_eV": -5.8, "upper_mark_eV": -0.8}, "Ir 5d": {"electrons_per_atom": 8.0, "centre_eV": -3.43, "lower_mark_eV": -6.3, "upper_mark_eV": -0.7}, "Zn 3d": {"electrons_per_atom": 10.0, "centre_eV": -7.39, "lower_mark_eV": -7.8, "upper_mark_eV": -6.2}}, "states_at_the_fermi_level_per_eV_per_atom": 0.91, "mean_states_per_eV_per_atom_in_ranges_from_the_fermi_level": {"−1.5 to 0 eV": 1.03, "−0.3 to 0 eV": 0.77, "0 to 0.3 eV": 0.9, "0 to 1.5 eV": 0.67}, "shares_at_the_fermi_level_percent": {"Ir 5d": 61, "Rh 4d": 30, "Zn 3d": 1, "the rest": 8}, "states_at_the_fermi_level_per_eV_per_atom_of_its_element": {"Rh 4d": 1.1, "Ir 5d": 1.11, "Zn 3d": 0.03}}, "structure": {"cell": {"a": 8.914, "b": 2.723, "c": 4.653, "beta": 100.19}, "sites": [["Rh", "2a", 0, 0, 0], ["Ir", "4i", 0.2519, 0, 0.7516], ["Zn", "2d", 0, 0.5, 0.5]], "relaxed_in": "r²SCAN", "starting_structure": "a calculated one from the Alexandria database"}, "ground_state": {"method": "r²SCAN", "program": "our DFT code", "energy_above_hull_meV_per_atom": 83, "magnetic_order": "none"}, "notes_on_the_results": {"notes": ["Within 1.5 eV of the Fermi level the density of states, per eV and atom and averaged over about 0.1 eV, is highest (1.25) at −1.20 eV. Within 1.5 eV of the Fermi level it is lowest (0.42) at the upper end of that range."]}, "run_times": {"this_property": ["Our DFT code, r²SCAN single point with density of states (4 atoms, 1,568 k-points, 8,750-point k-mesh for the density of states): 33 s on 16 vCPUs (AMD EPYC)."]}}